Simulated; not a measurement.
{"material": "amorphous Hf₀.₆Al₀.₄O₁.₈ on SiGe", "family": "amorphous oxides melted in DFT on cubic channels", "design": {"channel": "SiGe", "host": "Hf", "guest": "Al", "share": 0.4, "nitrogen": 0}, "what": "band alignment of amorphous Hf₀.₆Al₀.₄O₁.₈ and SiGe(001), as the mean of 4 stacks", "method": "A stack is periodic, with two abrupt interfaces on SiGe(001), and has no native oxide, interlayer, hydrogen or fixed charge. The insulator has just enough extra anions to take the electrons of the faces' cut bonds. The channel is an unstrained, ordered cell of eight atoms, and not a random alloy. The insulator was first melted and quenched between the faces by the learned potential PET-MAD. It was melted again by Langevin dynamics in r²SCAN (420 eV, Γ point, steps of 3 fs, every mass set to 25 u), for 3.6 ps at 4500 K, and cooled over 8.1 ps. The channel was held as the potential had left it, and its outer three planes were freed below 1100 K. Then r²SCAN relaxed it for up to about eight steps at one k-point, with the channel's inner planes held, and lined up the two sides by the potentials at their atoms. The insulator's edges are medians over 6 cells of the glass alone, which PET-MAD quenched and r²SCAN relaxed. They are from PBE0 with 1/ε∞ of exact exchange, in one snapshot of PET-MAD's zero-point and 300 K vibrations. The channel's edges are HSE06's at r²SCAN's lattice, with the valence edge raised as spin–orbit coupling raises r²SCAN's. The code is our DFT code, but for the channel's lattice and spin–orbit shift and the glass's ε∞, which are VASP's. The optical permittivity is from r²SCAN in VASP.", "check_against_measurements": {"summary": "This method failed its check, on eight pairs whose measured values were already known, all by internal photoemission in one group. The insulator's conduction edge over the channel's valence edge was 0.46 eV off about its mean miss (root mean square), where 0.35 was asked. The same stacks gave about 0.6 without the DFT melt, and one value for every pair would give 0.22. The edge lay 0.4 eV too low on silicon, on average, with ZrO₂'s 0.9 eV too low, and 0.4 eV too high on Ge and GaAs. Barriers for holes weren't scored. The channel's gap, which the barrier for electrons subtracts, is unchecked, as are the density, the permittivity and the bonds.", "properties": {}}, "caveats": ["The channel's faces keep much of the shape that the potential gave them. In trials, about three quarters of silicon's bonds to the insulator outlasted the DFT melt, and a third of Ge's and GaAs's. A silica-rich glass may melt only in part, as half or more of a silica layer's bonds outlasted it too.", "A stack has a gap if r²SCAN gives it over 0.3 eV at its one k-point. The others are averaged in, and the mean is unsound if they are the majority.", "By our own rule, a cell is partly crystallised if its cations' strongest Bragg peak is over half a perfect crystal's. Glassy ones have 0.15 to 0.4 of it, and some lie between.", "The hybrid's gaps of these glasses can miss those of real films by about 2 eV either way. Silica's is 9.9 eV against a measured 8.9 (Afanas'ev and Stesmans, 2000)."], "percent_of_stacks_with_a_gap": 50.0, "channel_gap_ev": 0.881, "values": {"electron_barrier_ev": 2.24, "hole_barrier_ev": 3.463, "insulator_gap_ev": 6.583, "density_g_cm3": 6.799, "optical_permittivity": 3.499}, "standard_errors_of_sampling": {"electron_barrier_ev": 0.107, "hole_barrier_ev": 0.102, "insulator_gap_ev": 0.091, "density_g_cm3": 0.069, "optical_permittivity": 0.038}, "standard_deviation_between_stacks_ev": 0.167, "with_the_glass_edges_from": {"r2scan": {"electron_barrier_ev": 1.516, "hole_barrier_ev": 2.256}, "hse06": {"electron_barrier_ev": 1.862, "hole_barrier_ev": 3.0}, "dielectric_dependent_pbe0_at_rest": {"electron_barrier_ev": 2.349, "hole_barrier_ev": 3.626}}, "partly_crystallised_but_counted_with_the_rest": {"stacks": "0 of 4", "cells_of_the_glass": "0 of 6"}, "without_the_dft_melt": {"electron_barrier_ev": 2.256, "hole_barrier_ev": 3.447}, "definitions": "The barrier for holes is the channel's valence edge less the insulator's, and that for electrons is the insulator's conduction edge less the channel's. By our own rule, the glass's valence edge passes over one filled level for every 20 anions, which in oxides usually puts it 0.2 to 0.7 eV under the highest, and with nitrogen can put it further. Its conduction edge passes over up to as many empty levels that are spread over fewer than ten atoms.", "run_times": ["r²SCAN and HSE06 on the channel's crystal in our DFT code (8 atoms): 40 s on 16 vCPUs (AMD EPYC).", "melt, quench and vibrations of the glass with PET-MAD, 6 runs (112 atoms): 1,629 to 2,533 s each on 4 vCPUs (AMD EPYC).", "r²SCAN relaxation of the glass in our DFT code, 6 runs (112 atoms): 223 to 724 s each on 16 vCPUs (AMD EPYC, Intel Xeon).", "levels of the glass in our DFT code, once with HSE06 and twice with dielectric-dependent PBE0, 6 runs (112 atoms): 414 to 774 s each on 16 vCPUs (AMD EPYC, Intel Xeon).", "melt and quench of the insulator on the channel with PET-MAD, 4 runs (230 atoms): 605 to 2,237 s each on 16 vCPUs (AMD EPYC, Intel Xeon).", "r²SCAN dynamics of the stack in our DFT code, 156 runs (230 atoms): 985 to 4,867 s each on 16 vCPUs (AMD EPYC, Intel Xeon).", "r²SCAN relaxation of the stack in our DFT code, 8 runs (230 atoms): 220 to 393 s each on 16 vCPUs (AMD EPYC)."]}